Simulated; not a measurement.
{"formula": "LiLaHf2N4", "space_group": "Cmcm", "property": "orbital make-up of the electronic states", "method": {"name": "r²SCAN, with Löwdin's projections of the states", "program": "our DFT code", "known_error": "In our tests on 61 crystals, our DFT code and VASP agreed within 0.05 eV on a centre and 1 point on a share nine times in ten, but another choice of orbitals often changes a share by 10 to 60% of itself, and typically moves a centre by 0.1 eV, or by 0.3 for an early metal's d and 0.7 for a metal's p."}, "notes": ["Our DFT code projects the states on free atoms' orbitals, made orthogonal by Löwdin's method, and our own script averages over energy, so counts and shares are approximate.", "A shell's centre is the mean energy of the middle 80% of its filled states, over all its element's atoms, and its marks are the means around their 10% and 90% points. Its count includes its share of the bonds, so a formally empty shell has one too.", "What a shell has below the lowest energy that is counted, as in the 2s bands of N, O and F, is left out, so its count can be short.", "Energies are from the valence-band top, and states are counted down to −12 eV. A shell may have gaps between its marks, so its centre is a mean and needn't be a level. Weight in a distant band can pull a mark far out, and the centre too.", "The shares of the highest filled and the lowest empty state are means over any states that are degenerate with them. Those within 0.3 eV can differ, since a flatter band nearby can outweigh that state.", "The rest of the states lies in shells that aren't named, such as most elements' outer s, or in no orbital, as between the atoms. Most metals' empty p shells aren't projected on, so their neighbours' counts and shares take in part of that weight.", "The d shell of La is wide enough to take in part of the neighbours' states, so its weight in the filled states can be too high.", "The f shell of La is empty in the free atom, so its count is mixed in from other states, and its weight in the filled states depends much on the projection.", "r²SCAN puts the empty f levels of La too low, so their share of the lowest empty states can be too high.", "These states are calculated without spin–orbit coupling, which would split Hf 5d."], "caution": "The crystal's structure or ground state is in some doubt; see the notes after the results.", "structure": {"cell": {"a": 3.291, "b": 10.812, "c": 11.068}, "sites": [["Li", "4c", 0, 0.1635, 0.25], ["La", "4c", 0, 0.8961, 0.25], ["Hf", "8f", 0, 0.3653, 0.5572], ["N", "4a", 0, 0, 0], ["N", "4c", 0, 0.5665, 0.25], ["N", "8f", 0, 0.261, 0.1078]], "relaxed_in": "r²SCAN", "starting_structure": "a calculated one from the Alexandria database"}, "values": {"filled_shells": {"La 5d": {"electrons_per_atom": 1.4, "centre_eV": -2.56, "lower_mark_eV": -4.2, "upper_mark_eV": -1.2}, "La 4f": {"electrons_per_atom": 0.2, "centre_eV": -1.61, "lower_mark_eV": -3.4, "upper_mark_eV": -0.6}, "Hf 5d": {"electrons_per_atom": 2.0, "centre_eV": -3.01, "lower_mark_eV": -4.4, "upper_mark_eV": -1.6}, "N 2p": {"electrons_per_atom": 4.2, "centre_eV": -2.37, "lower_mark_eV": -4.1, "upper_mark_eV": -0.8}}, "shares_within_0.3_eV_of_the_valence_band_top_percent": {"N 2p": 90, "Hf 5d": 3, "La 4f": 2, "La 5d": 2, "the rest": 4}, "shares_within_0.3_eV_of_the_conduction_band_bottom_percent": {"Hf 5d": 47, "La 5d": 33, "N 2p": 15, "La 4f": 3, "the rest": 3}, "shares_of_the_highest_filled_state_percent": {"N 2p": 93, "La 5d": 2, "La 4f": 1, "Hf 5d": 1, "the rest": 3}, "shares_of_the_lowest_empty_state_percent": {"Hf 5d": 48, "La 5d": 34, "N 2p": 13, "La 4f": 3, "the rest": 2}}, "ground_state": {"method": "r²SCAN", "program": "our DFT code", "energy_above_hull_meV_per_atom": 0, "magnetic_order": "none"}, "notes_on_the_results": {"notes": ["The remaining notes are on the crystal's structure and ground state.", "In r²SCAN, a gap as narrow as this crystal's is often half the real one, or less."]}, "run_times": {"this_property": ["Our DFT code, r²SCAN single point with density of states (16 atoms, 243 k-points, 1,620-point k-mesh for the density of states): 89 s on 16 vCPUs (Intel Xeon)."]}}